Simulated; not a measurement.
{"formula": "Sc4Pd2CuGa", "space_group": "R-3m", "property": "surface energy and work function", "of": {"face": "(1 1 -2 0)", "termination": "Sc4Pd2CuGa, with Sc4Pd2CuGa at 2.33 Å beneath it as cut"}, "method": {"name": "r²SCAN on a slab", "program": "dft", "known_error": "In our r²SCAN tests, work functions were 0.2 eV too low on average and up to 0.7 (37 faces of 16 crystals), and five elements' mean surface energies within 21% of measurement; compounds' are untested."}, "notes": ["The surface stress is rough: in our test on one face of a metal, it went from 0.8 to 1.9 N/m with the mesh and the thickness.", "The cut breaks 13.0 Sc–Pd (2.81 to 2.89 Å), 13.0 Sc–Sc (3.24 to 3.38 Å), 6.5 Pd–Cu (3.33 Å), 6.5 Pd–Ga (3.26 Å), 6.5 Sc–Cu (2.84 Å) and 6.5 Sc–Ga (2.88 Å) bonds per nm², for the two new faces together.", "The slab is bare and stoichiometric. A learned potential (PET-OMat) chose its cut and starting positions, from which r²SCAN relaxed it. A reconstruction may have been missed, and no other thickness was tried."], "values": {"surface_energy_J_per_m2": 1.32, "work_function_eV": 3.67, "tensile_surface_stress_averaged_over_directions_N_per_m": 1.7, "outer_atoms_move_out_from_slab_middle_A": {"Ga": 0.11, "Sc": 0.04, "Pd": -0.29, "Cu": -0.25}}, "structure": {"cell": {"a": 4.659, "c": 22.881}, "sites": [["Sc", "6c", 0, 0, 0.122], ["Sc", "6c", 0, 0, 0.3726], ["Pd", "6c", 0, 0, 0.2473], ["Cu", "3a", 0, 0, 0], ["Ga", "3b", 0, 0, 0.5]], "relaxed_in": "r²SCAN", "starting_structure": "a calculated one from the Alexandria database", "slab": {"atoms": 40, "thickness_A": 11.6, "surface_cell": {"a": 8.07, "b": 8.09, "gamma": 70.6}}}, "ground_state": {"method": "r²SCAN", "program": "dft", "energy_above_hull_meV_per_atom": 15, "magnetic_order": "none"}, "run_times": {"this_property": ["The learned potential PET-OMat, first guess at the structure, which DFT may not use (8 atoms): 12 s on 4 vCPUs (Intel Xeon).", "The learned potential PET-OMat, screening and relaxations of candidate slabs, 3 runs (at most 112 atoms): from 31 s (1 face) to 3.3 min (15 faces) on 16 vCPUs (AMD EPYC), summing to 4.5 min.", "r²SCAN relaxation in a fixed cell, 5 runs (cell with vacuum): from 45 s (16 atoms, 64 k-points, 5 steps) to 2.7 min (48 atoms, 20 k-points, 5 steps) on 16 vCPUs (Intel Xeon), summing to 8.2 min.", "r²SCAN single point, 8 runs: from 19 s (16 atoms, 144 k-points, cell with vacuum) to 2.5 min (24 atoms, 84 k-points, cell with vacuum) on 16 vCPUs (Intel Xeon), summing to 11 min.", "r²SCAN single point, 2 runs (8 atoms): 82 s (1,296 k-points) and 84 s (1,372 k-points) on 4 vCPUs (Intel Xeon).", "Together these used 6.5 vCPU-hours.", "These runs were for 5 cuts of its faces together."]}}